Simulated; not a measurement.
{"formula": "Sc4NiRu3", "space_group": "P4/mmm", "property": "Mössbauer parameters", "of": {"nucleus": "99Ru"}, "method": {"name": "r²SCAN", "program": "dft", "known_error": "In our tests its isomer shifts missed 11 measured ones by 0.06 mm/s on average, of a range of 1.9."}, "notes": ["The parameters are for atoms at rest. Velocities are for the γ ray of 89.4 keV. The coupling is eQVzz, for the excited level's tabulated quadrupole moment Q of +231 mb (Stone, IAEA, INDC(NDS)-0833, 2021). A site's number counts its element's sites in the structure's order.", "The hyperfine field rests on the calculated magnetic order, leaves out its orbital and dipolar parts, which can be as large, and isn't given as a value. In our tests on two oxides, with parallel spins, it was 0.9 and 2.9 times the measured one.", "The isomer shift is against Ru metal, from the density at the nucleus by a straight line that is fitted to the measured shifts of 11 sites. Four of those are complex ions, which we calculated in salts of our own choice. We haven't compared this nucleus's calculated couplings with measured ones.", "The gradients are those of the magnetic state, whose order, uneven filling of the orbitals or slight distortion can give a site a gradient or an asymmetry that the structure's symmetry forbids."], "caution": "The crystal's structure or ground state is in some doubt; see the notes after the results.", "structure": {"cell": {"a": 4.497, "c": 6.368}, "sites": [["Sc", "4i", 0, 0.5, 0.2516], ["Ni", "1a", 0, 0, 0], ["Ru", "1b", 0, 0, 0.5], ["Ru", "1c", 0.5, 0.5, 0], ["Ru", "1d", 0.5, 0.5, 0.5]], "relaxed_in": "r²SCAN", "starting_structure": "a calculated one from the Alexandria database"}, "values": {"sites": {"Ru1": {"isomer_shift_mm_per_s": -0.07, "quadrupole_coupling_mm_per_s": 0.38, "Vzz_1e21_V_per_m2": 4.92, "asymmetry": 0, "Vzz_axis": "along c", "contact_hyperfine_field_T": null}, "Ru2": {"isomer_shift_mm_per_s": -0.07, "quadrupole_coupling_mm_per_s": -0.33, "Vzz_1e21_V_per_m2": -4.31, "asymmetry": 0, "Vzz_axis": "along c", "contact_hyperfine_field_T": null}, "Ru3": {"isomer_shift_mm_per_s": -0.1, "quadrupole_coupling_mm_per_s": null, "contact_hyperfine_field_T": null}}, "mean_isomer_shift_mm_per_s": -0.08}, "ground_state": {"method": "r²SCAN", "program": "dft", "energy_above_hull_meV_per_atom": 0, "magnetic_order": "antiferromagnetic"}, "notes_on_the_results": {"notes": ["At Ru1, a coarser mesh of k-points changes the quadrupole coupling by 0.04 mm/s.", "At Ru1 the calculation gives a contact hyperfine field of size 2.9 T.", "At Ru2, a coarser mesh of k-points changes the quadrupole coupling by 0.03 mm/s.", "At Ru2 the calculation gives a contact hyperfine field of zero.", "At Ru3 the calculation gives a quadrupole coupling eQVzz of −0.02 mm/s, from Vzz = −0.30 along c and η = 0 (a coarser mesh of k-points changes it by 0.03 mm/s), with Vzz in 10²¹ V/m². The mesh changes the quadrupole coupling by more than its size, so it isn't given as a value.", "At Ru3 the calculation gives a contact hyperfine field of zero.", "By Löwdin's projections, Ru1's d orbitals hold 7.64 electrons, and dxy + dx²−y² − (dxz + dyz)/2 − dz² is 0.00, with z along the axis of Vzz; Ru2's d orbitals hold 7.67 electrons, and dxy + dx²−y² − (dxz + dyz)/2 − dz² is −0.01, with z along the axis of Vzz; Ru3's d orbitals hold 7.62 electrons, and dxy + dx²−y² − (dxz + dyz)/2 − dz² is −0.01, with z along the axis of Vzz. These counts move charge from anions to cations, so they compare only between sites with like neighbours, and to about 0.03 electron. A positive imbalance makes Vzz more positive, but uneven p orbitals, which aren't counted, often outweigh it.", "The remaining notes are on the crystal's structure and ground state.", "DFT often gives a metal weak moments that the real one lacks, so this one's may not be real."]}, "run_times": {"this_property": ["r²SCAN single point with electric field gradients, 2 runs (16 atoms, spin-polarised): 38 s (320 k-points) and 64 s (686 k-points) on 16 vCPUs (AMD EPYC).", "r²SCAN single point (16 atoms, 320 k-points, spin-polarised): 41 s on 16 vCPUs (AMD EPYC).", "Together these used 38 vCPU-minutes."]}}